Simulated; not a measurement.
{"fragment": "H", "formula": "H", "covered_by": "I*, 7 in the cell, or 5.6 a nm²", "face": "tetragonal MoSi₂(112)", "about": "Part of a network of reactions for the thermal atomic layer deposition of MoSi2 on itself. The slab was cut from the crystal at rev-vdW-DF2's lattice (a = 3.215, c = 7.867 Å), and is 8.3 Å thick, with its lowest 57% of atoms held and Si outermost. In rev-vdW-DF2 it had the lowest surface energy of 19 endings of 9 low-index faces that aren't polar, each in its smallest cell, at chemical potentials midway between those of the film's equilibria with its two neighbouring solids. In rev-vdW-DF2's tests of this slab with Cl, CO and an adatom, a finer k-mesh than the energies' moved an energy of adsorption by up to 0.02 eV (1.8%), a wider cell (where the site was the same) by 0.03 eV (2.3%), and more held layers by 0.09 eV (7.4%), where the percentages are of those energies' mean size. Its outer atoms shift off their symmetric places, in patterns that lie within 0.02 eV a cell of one another. The film is taken to be this form of the crystal, though it may grow in another, or be amorphous.", "method": "Plane-wave PAW DFT in our DFT code. rev-vdW-DF2 made the structures and vibrations, from starts that learned potentials proposed, and r²SCAN+rVV10, optB88-vdW and RPBE are single points on those structures. optB88-vdW is close kin to rev-vdW-DF2, so their agreement shows little. RPBE has no dispersion, so it binds large fragments too weakly, to the slab and to each other. A star marks what is adsorbed. Energies are electronic, with no zero-point energy unless they say so. PET-MAD ran with D3 dispersion. The slab is Mo24Si60, with its lowest 48 atoms held, in a cell of 1.24 nm² by 25 Å, with a dipole correction. Its k-mesh is 2×2 shifted for structures and 3×3 for energies, which are extrapolated from a Gaussian smearing of 0.2 eV. Each energy had a search for lower electronic states. rev-vdW-DF2's also tested for a magnet, and the other methods have spin only where it found one. In a bond or a structure the slab's atoms are marked (s) and the layer's (l), and z is from the slab's highest atom under the layer alone. Atoms count as bonded within 1.22 times the sum of their covalent radii plus 0.1 Å, and hollows of different stacking aren't told apart. Wavenumbers are with the slab held still, so by the reduced mass the stretch of a bond to one of its atoms is too low, by up to about half where that atom is much the lighter. The layer is held still too, so the stretch of a heavy atom's bond to one of its light atoms can be several times too low. The layer's copies are spectators, and whatever the equation names is added to them. Every structure has that same count, which stay whole on the slab but are arranged anew, and its energy is taken against the layer alone, as its own search arranged it, which needn't be the lowest way. What is added can squeeze the spectators into the rest of a small cell, which can cost more than on a wide face at this coverage. Only a metal atom that is added, bare or in a complex, may bond to spectators, and not if one of its ligands is their like. Any other bond to one counts as another species, and so as another step. Whether such a layer would form, or last at a process's temperature, isn't tested here.", "the_layer_alone_in_rev-vdW-DF2": {"copies_by_their_bonds": {"I to 1 Si": 6, "I to 1 Mo and 2 Si": 1}, "it_rebuilds_the_face": "It moves atoms of the slab by up to about 1.0 Å."}, "known_errors": ["Against 9 binding energies of H, O and small molecules on Ru, Rh and Ir, derived from measurements, the mean absolute error was 0.33 eV (29% of the mean size) in rev-vdW-DF2, 0.49 (43%) in r²SCAN+rVV10, 0.33 (29%) in optB88-vdW and 0.29 (25%) in RPBE. In rev-vdW-DF2, all of them were too strong. RPBE's error is mostly that of NH₃ and two alkanes, which it binds too weakly or not at all. In rev-vdW-DF2, 7 differences between them of over 0.2 eV (0.61 on average) were 25% off, and 100% had the right sign. So rev-vdW-DF2 missed our pass mark (0.2 eV and 25%, with differences under 50% off and 85% right in sign). Trends between faces are barely tested. No measured case had a halogen, a precursor or a large ligand, or was on Mo or a compound.", "That check is of clean faces. Among spectators only two values were checked, water's binding among O on Ru and CO's barrier to burning among O on Rh (with 0.44 of a layer, against the measured 0.5), and the mean absolute error was 0.18 eV (20% of the mean size) in rev-vdW-DF2, 0.33 (37%) in r²SCAN+rVV10, 0.18 (21%) in optB88-vdW and 0.27 (30%) in RPBE. These are too few for a pass.", "A lower arrangement may exist. A fragment that is no step's reactant has seldom had such a start.", "Of 161 random states and tops on covered faces, a search twice as long from another seed found one lower by over 0.1 eV for 29 (18%), by 1.12 eV at most, and only a higher one for 25. It found one for 1 of the 2 that had none.", "In 14 random cases with no spin in the narrower cells, VASP's r²SCAN+rVV10 gave the saddles' heights over their two ends within 0.008 eV of this program's on average (1.0% of their mean size), and 0.04 eV at worst."], "search": "The learned potential PET-MAD relaxed 124 starts, and then 64 changes to the lowest. Some were set aside, as it bonded to a spectator (12 starts); one of the slab's atoms left its site (6 starts). Another learned potential relaxed the lowest again. DFT relaxed 5 of the proposed structures.", "reaction": "0.5 H2(g) → H*", "its_energy_eV": {"covered": {"rev-vdW-DF2": -0.2, "r²SCAN+rVV10": -0.3, "optB88-vdW": -0.16, "RPBE": -0.05, "range": "0.25 eV, 141% of their mean size (0.14 eV without RPBE)", "signs": "agree"}, "clean": {"rev-vdW-DF2": -0.52, "r²SCAN+rVV10": -0.62, "optB88-vdW": -0.54, "RPBE": -0.47}}, "rise_from_the_clean_face_eV": {"rev-vdW-DF2": 0.33, "r²SCAN+rVV10": 0.33, "optB88-vdW": 0.38, "RPBE": 0.43, "range": "0.10 eV, 27% of their mean size (0.05 eV without RPBE)", "signs": "agree"}, "in_rev-vdW-DF2": {"bonded": "H to 1 Mo and 1 Si", "bonded_on_the_clean_face": "H to 1 Si", "bonds_to_the_slab_Å": {"H1–Si(s)": [1.77], "H1–Mo(s)": [1.8]}, "bader_charge_e": -0.42, "work_function_eV": {"the_layer_alone": 5.22, "with_it": 5.17}, "wavenumbers_cm-1": "371 852 1588", "to_the_nearest_spectators_Å": ["H1–I(l) 2.96", "H1–I(l) 3.47", "H1–I(l) 3.72"], "structure_Å": "H1 0.00 0.00 0.13; Mo(s) 0.68 0.30 -1.51; Si(s) -0.63 -1.61 -0.23; I(l) -0.37 -2.06 2.22; I(l) -2.28 1.35 2.36; I(l) 2.48 1.78 2.26"}, "notes_on_the_results": {"doubts": ["H*, with the layer, moves an atom of the slab by about 0.96 Å, so it doesn't simply lie on the face as that was cut."]}, "run_times": ["a search for a fragment's layers with the learned potential PET-MAD (102 atoms): 2,400 s on 16 vCPUs (AMD EPYC).", "anneals by molecular dynamics, and relaxations with a learned potential, and not DFT (91 atoms): 99 s on one shared H100.", "relaxations with a learned potential, and not DFT, 2 runs (91 to 92 atoms): 2 s each on one shared H100.", "rev-vdW-DF2 relaxation of a slab in our DFT code, 9 runs (91 to 92 atoms): 63 to 126 s each on 16 vCPUs (AMD EPYC, Intel Xeon).", "rev-vdW-DF2 single point on a slab in our DFT code, with a search for lower electronic states, 3 runs (91 to 92 atoms): 75 to 299 s each on 16 vCPUs (AMD EPYC, Intel Xeon).", "a search for a fragment's poses with the learned potential PET-MAD (85 atoms): 53 s on 16 vCPUs (AMD EPYC).", "a search for a fragment's poses among spectators with the learned potential PET-MAD (92 atoms): 488 s on 16 vCPUs (AMD EPYC).", "r²SCAN+rVV10 single point on a slab in our DFT code, with a search for lower electronic states, 2 runs (91 to 92 atoms): 192 to 352 s each on 16 vCPUs (AMD EPYC, Intel Xeon).", "optB88-vdW single point on a slab in our DFT code, with a search for lower electronic states, 2 runs (91 to 92 atoms): 60 to 150 s each on 16 vCPUs (AMD EPYC, Intel Xeon).", "RPBE single point on a slab in our DFT code, with a search for lower electronic states, 2 runs (91 to 92 atoms): 61 to 74 s each on 16 vCPUs (AMD EPYC, Intel Xeon).", "rev-vdW-DF2 force constants of an adsorbate by finite differences in our DFT code (92 atoms): 80 s on 16 vCPUs (AMD EPYC)."]}